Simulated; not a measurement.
{"subject": "A step of wet etching: the Si–N bond of Si(NH₂)₃–NHSiH₃, attacked in water by OH⁻ with N(CH₃)₄⁺, with 3 further water molecules", "context": "The cluster is a free molecule that stands for one site of silicon nitride, with no lattice to hold it. The etchant is met in concentrated TMAH. Clusters and etchants are crossed systematically, so this needn't be a workable etch, and one step's rate isn't a film's etch rate.", "cluster_smiles": "N[Si:1](N)(N)[NH:2][SiH3]", "etchant_smiles": "[OH-:3].C[N+](C)(C)C", "numbered_atoms": "1 is the centre, 2 leaves it, and 3 or an atom like it attacks. Protons on N, O, S and halogens are free to move, so the names are of the starting forms.", "total_charge": 0, "method": {"search": "A learned potential (OrbMol-v2), with a correction for the solvent that we fitted to DFT, searched at random for the complexes, intermediates and saddles, with protons passing directly or by way of the other molecules. It kept only paths on which the named etchant breaks the named bond, though a water may bind the centre too, and which leave the cluster's other bonds whole. So an attack by another of the molecules, on another bond or on a capping group may be faster. Most of that search ran on a quicker network that we taught to copy the potential, which then refined the lowest. All structures are closed shells, so no path by way of radicals, or of the solid's own electrons and holes, was searched.", "structures_and_vibrations": "B3LYP-D4 in PySCF, in a C-PCM continuum of water with SMD's radii (but at least 2 Å for metals), then converged the lowest candidates, followed each saddle downhill to both its ends by relaxations in short steps, and gave the vibrations, by differences of its forces. Its basis is def2-SVP on H to F, and def2-TZVP on heavier atoms without the main groups' f functions, with diffuse functions on N, chalcogens and halogens. Every structure, vibration and energy here is from DFT or beyond. ", "energies": "Final energies are single points by PySCF, in the def2-TZVPD basis with density fitting, in SMD's continuum of water at 25 °C, with SMD18's radii for Br and I and at least 2 Å for each metal. Elements past Kr have def2's scalar-relativistic core potentials, and there is no other relativity, no spin–orbit coupling and no counterpoise correction. The second continuum is C-PCM, with 1.2 times the van der Waals radii (1.32 Å for H, and at least 2.4 Å for metals) and no surface tensions. The values in a vacuum are on the same structures. There most ions with two or more negative charges don't bind their last electrons, which only the basis holds in. CCSD(T) is a composite estimate of its basis limit in a vacuum, with ωB97M-V's solvation energy added: Hartree–Fock in quadruple zeta, MP2's correlation extrapolated from triple and quadruple zeta (both by PySCF), and Psi4's DLPNO-CCSD(T) less its local MP2 in triple zeta, with its normal cut-offs, but for a tight one on pairs and looser ones on triples. The bases are jun-cc-pV(n+d)Z for H, B to F and Al to Cl, cc-pwCVnZ for the d block, and aug-cc-pwCVnZ less its highest diffuse shell for the heavier p block, with core potentials from Cu on. The d block's outer cores and the heavier p block's d shells are correlated, and other cores are frozen. On 14 small reactions of ours, the local approximation was 0.014 eV (0.6% of their mean size) from canonical CCSD(T) on average, and at most 0.04 eV (3%), and bound every complex a little too weakly.", "charges_and_bond_orders": "Charges, Wiberg's bond orders (both in intrinsic atomic orbitals) and frontier levels are ωB97M-V's in SMD. Atoms are numbered by their lines in that point's own structure, and angles are in degrees.", "free_energies": "A free energy adds to each method's energy the zero-point and thermal terms of a rigid rotor and harmonic oscillator, with Grimme's free-rotor entropy for soft modes, at 1 mol/L. Each state is the lowest arrangement that was found for it, with no symmetry number or entropy of conformers, so values are for one bond. Changes of conformer and of hydrogen bonds, the moves of protons away from an intermediate's centre or within the reactants' and products' complexes, and a metal's uptake of water are all taken to be fast.", "barriers_and_rates": "The barrier is the largest rise in free energy along the path, from the separate reactants, their complex, or any intermediate that is reached before that rise's top. B3LYP-D4, with estimated thermal terms, judges which minima off the path are so reached. But where such a minimum seemed deep enough to raise the barrier, and its way in lay within about 30 kJ/mol of that top, ωB97M-V at 25 °C settles it for all methods. Every method's barrier is along the path that is lowest by ωB97M-V, which needn't be its own lowest. Rates are Eyring's, with no tunnelling or recrossing. The continuum is that of pure water at 25 °C at every temperature, which is a rough stand-in for a hot or concentrated bath, and its own entropy is counted in the energy. Bringing molecules together costs a gas's entropy here, so a barrier from the separate reactants probably grows too fast with temperature, by roughly 15 kJ/mol in 100 K, and these rates give no reliable activation energy."}, "known_errors": "These calculations missed their check against measurements, in every method. On 31 measured rates of molecules in water, ωB97M-V's barriers are 13 kJ/mol (17%) off on average, which is over a hundredfold in rate. It orders 49 of 53 clearly different pairs of molecules' rates rightly, but its differences are about as far off as the measured ones are large. Against 19 etch rates of Si, Ge and their compounds, each taken as one site's barrier, it's 27 kJ/mol (30%) off, and orders only 16 of 21 clear pairs rightly, so it doesn't predict selectivities. Its 22 activation energies are 30 kJ/mol (51%) too low on average. No molecule tested an oxidation, fluoride's attack on Si, or any bond of Si or Ge but Si–O, and nothing tested HfO₂, ZrO₂, a low-k film or any III–V compound but AlN. For Si–N bonds, ωB97M-V's barriers are 38 kJ/mol (40%) too low on average against six etch rates of silicon nitride, and they wrongly make it faster than silica in dilute HF. Water's own path also runs in such a bath, so a barrier above water's doesn't mean that this etchant slows the step. In our own tests, three new searches in place of the one, with an earlier and less thorough way of following them up, moved 102 barriers by 4 kJ/mol (6%) on average, 13 of them by over 10, and by at most 26. Converging and vibrating the structures again in a triple-zeta basis on every atom moved 21 smaller cases' barriers by 1.2 kJ/mol (1.4%) on average, and by at most 4. The forces leave out the grid's response. Adding it, on a finer grid, moved 34 structures' free energies by 0.3 kJ/mol on average (0.4% of a typical barrier), and by at most 3.", "separate_reactants": {"about": "The zero of every level is the cluster alone at 1 mol/L, and the etchant together with its waters at 1 mol/L, each in the continuum. That leaves out the coming together of C₄H₁₂N⁺ and OH⁻ from a dilute bath, whose free energy is +6 kJ/mol by ωB97M-V at 1 mol/L, from three waters round each.", "cluster": {"centre": "Si2", "centre's_charge": 1.74, "centre's_neighbours": [{"atoms": "Si2–N5", "group": "NH(Si), which leaves", "length_ang": 1.733, "bond_order": 0.74, "charge": -1.2, "hydrogen_bonds_accepted": 0}, {"atoms": "Si2–N1", "group": "NH₂", "length_ang": 1.723, "bond_order": 0.79, "charge": -1.05, "hydrogen_bonds_accepted": 0, "angle_from_the_leaving_atom": 103}, {"atoms": "Si2–N3", "group": "NH₂", "length_ang": 1.719, "bond_order": 0.81, "charge": -1.06, "hydrogen_bonds_accepted": 0, "angle_from_the_leaving_atom": 121}, {"atoms": "Si2–N4", "group": "NH₂", "length_ang": 1.72, "bond_order": 0.81, "charge": -1.05, "hydrogen_bonds_accepted": 0, "angle_from_the_leaving_atom": 104}], "highest_filled_eV": -9.282, "lowest_empty_eV": 0.824}, "etchant_with_its_waters": {"molecules": "C₄H₁₂N⁺ + OH⁻ + 3 H₂O", "highest_filled_eV": -9.823}}, "mechanism": "associative: the centre takes a new group, and the bond breaks afterwards", "lowest_path_found": [{"point": "the reactants' complex", "molecules": "Si₂H₁₀N₄ + C₄H₁₂N⁺ + OH⁻ + 3 H₂O", "free_energy_at_25_C_kJ_per_mol": {"ωB97M-V": 25.3, "PBE0-D3(BJ)": 19.4, "r²SCAN-D4": 21.3, "LC-ωPBE-D3(BJ)": 24.1, "ωB97M-V in C-PCM": 29.7}, "energy_without_thermal_terms_by_ωB97M-V_kJ_per_mol": -43.7, "centre": "Si2", "centre's_charge": 1.73, "centre's_neighbours": [{"atoms": "Si2–N5", "group": "NH(Si), which leaves", "length_ang": 1.72, "bond_order": 0.77, "charge": -1.2, "hydrogen_bonds_accepted": 0}, {"atoms": "Si2–N1", "group": "NH₂", "length_ang": 1.734, "bond_order": 0.77, "charge": -1.01, "hydrogen_bonds_accepted": 1, "angle_from_the_leaving_atom": 105}, {"atoms": "Si2–N3", "group": "NH₂", "length_ang": 1.729, "bond_order": 0.78, "charge": -1.03, "hydrogen_bonds_accepted": 1, "angle_from_the_leaving_atom": 117}, {"atoms": "Si2–N4", "group": "NH₂", "length_ang": 1.719, "bond_order": 0.81, "charge": -1.04, "hydrogen_bonds_accepted": 0, "angle_from_the_leaving_atom": 104}]}, {"point": "saddle 1", "what": "Between the two ends of its descents, Si2–O13 forms.", "unstable_mode_per_cm": "86i", "that_mode_mostly_changes": ["Si2–O13"], "free_energy_at_25_C_kJ_per_mol": {"ωB97M-V": 71.6, "PBE0-D3(BJ)": 71.4, "r²SCAN-D4": 69.3, "LC-ωPBE-D3(BJ)": 74.4, "ωB97M-V in C-PCM": 74.9}, "energy_without_thermal_terms_by_ωB97M-V_kJ_per_mol": 4.6, "centre": "Si2", "centre's_charge": 1.72, "centre's_neighbours": [{"atoms": "Si2–N5", "group": "NH(Si), which leaves", "length_ang": 1.732, "bond_order": 0.76, "charge": -1.18, "hydrogen_bonds_accepted": 0}, {"atoms": "Si2–N1", "group": "NH₂", "length_ang": 1.741, "bond_order": 0.76, "charge": -1.01, "hydrogen_bonds_accepted": 1, "angle_from_the_leaving_atom": 117}, {"atoms": "Si2–N3", "group": "NH₂", "length_ang": 1.76, "bond_order": 0.73, "charge": -1.01, "hydrogen_bonds_accepted": 1, "angle_from_the_leaving_atom": 106}, {"atoms": "Si2–N4", "group": "NH₂", "length_ang": 1.743, "bond_order": 0.77, "charge": -1.01, "hydrogen_bonds_accepted": 1, "angle_from_the_leaving_atom": 116}, {"atoms": "Si2–O13", "group": "OH", "length_ang": 2.723, "bond_order": 0.12, "charge": -1.03, "hydrogen_bonds_accepted": 1, "angle_from_the_leaving_atom": 78}]}, {"point": "intermediate 1", "what": "an adduct", "molecules": "Si₂H₁₁N₄O⁻ + C₄H₁₂N⁺ + 3 H₂O", "free_energy_at_25_C_kJ_per_mol": {"ωB97M-V": 32.6, "PBE0-D3(BJ)": 31.6, "r²SCAN-D4": 30.0, "LC-ωPBE-D3(BJ)": 34.4, "ωB97M-V in C-PCM": 39.0}, "energy_without_thermal_terms_by_ωB97M-V_kJ_per_mol": -48.6, "centre": "Si2", "centre's_charge": 1.7, "centre's_neighbours": [{"atoms": "Si2–N5", "group": "NH(Si), which leaves", "length_ang": 1.765, "bond_order": 0.7, "charge": -1.17, "hydrogen_bonds_accepted": 0}, {"atoms": "Si2–N1", "group": "NH₂", "length_ang": 1.789, "bond_order": 0.7, "charge": -0.99, "hydrogen_bonds_accepted": 1, "angle_from_the_leaving_atom": 118}, {"atoms": "Si2–N3", "group": "NH₂", "length_ang": 1.781, "bond_order": 0.7, "charge": -0.99, "hydrogen_bonds_accepted": 1, "angle_from_the_leaving_atom": 119}, {"atoms": "Si2–N4", "group": "NH₂", "length_ang": 1.87, "bond_order": 0.58, "charge": -0.99, "hydrogen_bonds_accepted": 1, "angle_from_the_leaving_atom": 90}, {"atoms": "Si2–O7", "group": "OH", "length_ang": 1.827, "bond_order": 0.5, "charge": -0.96, "hydrogen_bonds_accepted": 0, "angle_from_the_leaving_atom": 89}]}, {"point": "saddle 2", "what": "Between the two ends of its descents, H39 moves from O13 to N1.", "unstable_mode_per_cm": "984i", "that_mode_mostly_changes": ["N1–H39", "O13–H39"], "free_energy_at_25_C_kJ_per_mol": {"ωB97M-V": 33.5, "PBE0-D3(BJ)": 31.5, "r²SCAN-D4": 24.5, "LC-ωPBE-D3(BJ)": 34.3, "ωB97M-V in C-PCM": 35.5}, "energy_without_thermal_terms_by_ωB97M-V_kJ_per_mol": -34.8, "centre": "Si2", "centre's_charge": 1.69, "centre's_neighbours": [{"atoms": "Si2–N5", "group": "NH(Si), which leaves", "length_ang": 1.767, "bond_order": 0.7, "charge": -1.18, "hydrogen_bonds_accepted": 0}, {"atoms": "Si2–N1", "group": "NH₂", "length_ang": 1.917, "bond_order": 0.52, "charge": -0.9, "hydrogen_bonds_accepted": 1, "angle_from_the_leaving_atom": 90}, {"atoms": "Si2–N3", "group": "NH₂", "length_ang": 1.774, "bond_order": 0.7, "charge": -1.0, "hydrogen_bonds_accepted": 1, "angle_from_the_leaving_atom": 118}, {"atoms": "Si2–N4", "group": "NH₂", "length_ang": 1.751, "bond_order": 0.78, "charge": -1.04, "hydrogen_bonds_accepted": 0, "angle_from_the_leaving_atom": 120}, {"atoms": "Si2–O7", "group": "OH", "length_ang": 1.825, "bond_order": 0.49, "charge": -0.89, "hydrogen_bonds_accepted": 1, "angle_from_the_leaving_atom": 90}], "other_changing_bonds": [{"atoms": "N1–H39", "length_ang": 1.336, "bond_order": 0.41}, {"atoms": "O13–H39", "length_ang": 1.191, "bond_order": 0.46}]}, {"point": "intermediate 2", "what": "an adduct", "molecules": "Si₂H₁₂N₄O + C₄H₁₂N⁺ + OH⁻ + 2 H₂O", "free_energy_at_25_C_kJ_per_mol": {"ωB97M-V": 15.6, "PBE0-D3(BJ)": 15.8, "r²SCAN-D4": 12.6, "LC-ωPBE-D3(BJ)": 14.7}, "energy_without_thermal_terms_by_ωB97M-V_kJ_per_mol": -67.9, "centre": "Si2", "centre's_charge": 1.71, "centre's_neighbours": [{"atoms": "Si2–N5", "group": "NH(Si), which leaves", "length_ang": 1.758, "bond_order": 0.7, "charge": -1.18, "hydrogen_bonds_accepted": 0}, {"atoms": "Si2–N1", "group": "NH₂", "length_ang": 1.766, "bond_order": 0.73, "charge": -1.01, "hydrogen_bonds_accepted": 1, "angle_from_the_leaving_atom": 117}, {"atoms": "Si2–N3", "group": "NH₂", "length_ang": 1.74, "bond_order": 0.78, "charge": -1.04, "hydrogen_bonds_accepted": 0, "angle_from_the_leaving_atom": 121}, {"atoms": "Si2–N4", "group": "NH₃", "length_ang": 2.042, "bond_order": 0.4, "charge": -0.78, "hydrogen_bonds_accepted": 0, "angle_from_the_leaving_atom": 87}, {"atoms": "Si2–O7", "group": "OH", "length_ang": 1.762, "bond_order": 0.56, "charge": -0.94, "hydrogen_bonds_accepted": 0, "angle_from_the_leaving_atom": 93}]}, {"point": "saddle 3", "what": "Between the two ends of its descents, H44 moves from O15 to N5.", "unstable_mode_per_cm": "632i", "that_mode_mostly_changes": ["O15–H44", "N5–H44"], "free_energy_at_25_C_kJ_per_mol": {"ωB97M-V": 62.5, "PBE0-D3(BJ)": 59.8, "r²SCAN-D4": 49.4, "LC-ωPBE-D3(BJ)": 60.4, "ωB97M-V in C-PCM": 75.4}, "energy_without_thermal_terms_by_ωB97M-V_kJ_per_mol": -8.6, "note": "By ωB97M-V, with the thermal terms, it lies under a neighbouring minimum, and so is no barrier from that side.", "centre": "Si2", "centre's_charge": 1.7, "centre's_neighbours": [{"atoms": "Si2–N5", "group": "NH₂(Si), which leaves", "length_ang": 1.927, "bond_order": 0.49, "charge": -1.01, "hydrogen_bonds_accepted": 0}, {"atoms": "Si2–N1", "group": "NH₃", "length_ang": 2.028, "bond_order": 0.41, "charge": -0.77, "hydrogen_bonds_accepted": 0, "angle_from_the_leaving_atom": 178}, {"atoms": "Si2–N3", "group": "NH₂", "length_ang": 1.734, "bond_order": 0.79, "charge": -1.04, "hydrogen_bonds_accepted": 0, "angle_from_the_leaving_atom": 93}, {"atoms": "Si2–N4", "group": "NH₂", "length_ang": 1.731, "bond_order": 0.79, "charge": -1.04, "hydrogen_bonds_accepted": 0, "angle_from_the_leaving_atom": 92}, {"atoms": "Si2–O7", "group": "OH", "length_ang": 1.671, "bond_order": 0.69, "charge": -0.94, "hydrogen_bonds_accepted": 1, "angle_from_the_leaving_atom": 90}], "other_changing_bonds": [{"atoms": "N5–H44", "length_ang": 1.195, "bond_order": 0.54}, {"atoms": "O15–H44", "length_ang": 1.354, "bond_order": 0.32}]}, {"point": "intermediate 3", "what": "an adduct", "molecules": "Si₂H₁₃N₄O⁺ + C₄H₁₂N⁺ + 2 OH⁻ + H₂O", "free_energy_at_25_C_kJ_per_mol": {"ωB97M-V": 63.8, "PBE0-D3(BJ)": 63.1, "r²SCAN-D4": 54.3, "LC-ωPBE-D3(BJ)": 62.0, "ωB97M-V in C-PCM": 81.2}, "energy_without_thermal_terms_by_ωB97M-V_kJ_per_mol": -11.5, "centre": "Si2", "centre's_charge": 1.7, "centre's_neighbours": [{"atoms": "Si2–N5", "group": "NH₂(Si), which leaves", "length_ang": 1.966, "bond_order": 0.45, "charge": -0.97, "hydrogen_bonds_accepted": 0}, {"atoms": "Si2–N1", "group": "NH₃", "length_ang": 2.005, "bond_order": 0.42, "charge": -0.76, "hydrogen_bonds_accepted": 0, "angle_from_the_leaving_atom": 179}, {"atoms": "Si2–N3", "group": "NH₂", "length_ang": 1.731, "bond_order": 0.8, "charge": -1.04, "hydrogen_bonds_accepted": 0, "angle_from_the_leaving_atom": 91}, {"atoms": "Si2–N4", "group": "NH₂", "length_ang": 1.729, "bond_order": 0.8, "charge": -1.04, "hydrogen_bonds_accepted": 0, "angle_from_the_leaving_atom": 91}, {"atoms": "Si2–O7", "group": "OH", "length_ang": 1.666, "bond_order": 0.7, "charge": -0.95, "hydrogen_bonds_accepted": 1, "angle_from_the_leaving_atom": 89}]}, {"point": "saddle 4", "what": "Between the two ends of its descents, H43 moves from O7 to O14.", "unstable_mode_per_cm": "156i", "that_mode_mostly_changes": ["O14–H43", "O7–H43"], "free_energy_at_25_C_kJ_per_mol": {"ωB97M-V": 60.9, "PBE0-D3(BJ)": 56.9, "r²SCAN-D4": 49.3, "LC-ωPBE-D3(BJ)": 57.4, "ωB97M-V in C-PCM": 80.2}, "energy_without_thermal_terms_by_ωB97M-V_kJ_per_mol": -6.4, "note": "By ωB97M-V, with the thermal terms, it lies under a neighbouring minimum, and so is no barrier from that side.", "centre": "Si2", "centre's_charge": 1.7, "centre's_neighbours": [{"atoms": "Si2–N5", "group": "NH₂(Si), which leaves", "length_ang": 1.98, "bond_order": 0.44, "charge": -0.96, "hydrogen_bonds_accepted": 0}, {"atoms": "Si2–N1", "group": "NH₃", "length_ang": 2.018, "bond_order": 0.41, "charge": -0.77, "hydrogen_bonds_accepted": 0, "angle_from_the_leaving_atom": 178}, {"atoms": "Si2–N3", "group": "NH₂", "length_ang": 1.739, "bond_order": 0.77, "charge": -1.04, "hydrogen_bonds_accepted": 0, "angle_from_the_leaving_atom": 91}, {"atoms": "Si2–N4", "group": "NH₂", "length_ang": 1.726, "bond_order": 0.81, "charge": -1.04, "hydrogen_bonds_accepted": 0, "angle_from_the_leaving_atom": 90}, {"atoms": "Si2–O7", "group": "OH", "length_ang": 1.654, "bond_order": 0.74, "charge": -0.97, "hydrogen_bonds_accepted": 1, "angle_from_the_leaving_atom": 91}], "other_changing_bonds": [{"atoms": "O7–H43", "length_ang": 1.096, "bond_order": 0.55}, {"atoms": "O14–H43", "length_ang": 1.37, "bond_order": 0.31}], "other_imaginary_modes_counted_as_real_per_cm": ["8i"]}, {"point": "intermediate 4", "what": "an adduct", "molecules": "Si₂H₁₂N₄O + C₄H₁₂N⁺ + OH⁻ + 2 H₂O", "free_energy_at_25_C_kJ_per_mol": {"ωB97M-V": 53.4, "PBE0-D3(BJ)": 53.5, "r²SCAN-D4": 45.7, "LC-ωPBE-D3(BJ)": 53.5, "ωB97M-V in C-PCM": 70.6}, "energy_without_thermal_terms_by_ωB97M-V_kJ_per_mol": -23.8, "centre": "Si2", "centre's_charge": 1.69, "centre's_neighbours": [{"atoms": "Si2–N5", "group": "NH₂(Si), which leaves", "length_ang": 2.017, "bond_order": 0.41, "charge": -0.96, "hydrogen_bonds_accepted": 0}, {"atoms": "Si2–N1", "group": "NH₃", "length_ang": 2.062, "bond_order": 0.37, "charge": -0.76, "hydrogen_bonds_accepted": 0, "angle_from_the_leaving_atom": 173}, {"atoms": "Si2–N3", "group": "NH₂", "length_ang": 1.743, "bond_order": 0.78, "charge": -1.05, "hydrogen_bonds_accepted": 0, "angle_from_the_leaving_atom": 89}, {"atoms": "Si2–N4", "group": "NH₂", "length_ang": 1.75, "bond_order": 0.75, "charge": -1.04, "hydrogen_bonds_accepted": 0, "angle_from_the_leaving_atom": 90}, {"atoms": "Si2–O7", "group": "O", "length_ang": 1.612, "bond_order": 0.89, "charge": -1.09, "hydrogen_bonds_accepted": 2, "angle_from_the_leaving_atom": 95}]}, {"point": "saddle 5", "what": "Between the two ends of its descents, Si2–N5 breaks.", "unstable_mode_per_cm": "52i", "that_mode_mostly_changes": ["Si2–N5"], "free_energy_at_25_C_kJ_per_mol": {"ωB97M-V": 59.4, "PBE0-D3(BJ)": 64.0, "r²SCAN-D4": 54.8, "LC-ωPBE-D3(BJ)": 64.7, "ωB97M-V in C-PCM": 78.6}, "energy_without_thermal_terms_by_ωB97M-V_kJ_per_mol": -6.5, "centre": "Si2", "centre's_charge": 1.73, "centre's_neighbours": [{"atoms": "Si2–N5", "group": "NH₂(Si), which leaves", "length_ang": 2.699, "bond_order": 0.12, "charge": -1.01, "hydrogen_bonds_accepted": 0}, {"atoms": "Si2–N1", "group": "NH₃", "length_ang": 1.923, "bond_order": 0.47, "charge": -0.77, "hydrogen_bonds_accepted": 0, "angle_from_the_leaving_atom": 171}, {"atoms": "Si2–N3", "group": "NH₂", "length_ang": 1.728, "bond_order": 0.8, "charge": -1.04, "hydrogen_bonds_accepted": 0, "angle_from_the_leaving_atom": 80}, {"atoms": "Si2–N4", "group": "NH₂", "length_ang": 1.729, "bond_order": 0.79, "charge": -1.05, "hydrogen_bonds_accepted": 0, "angle_from_the_leaving_atom": 81}, {"atoms": "Si2–O7", "group": "O", "length_ang": 1.586, "bond_order": 0.97, "charge": -1.08, "hydrogen_bonds_accepted": 2, "angle_from_the_leaving_atom": 88}]}, {"point": "the products' complex", "molecules": "SiH₆N₃O⁻ + C₄H₁₂N⁺ + SiH₅N + 3 H₂O", "free_energy_at_25_C_kJ_per_mol": {"ωB97M-V": -22.7, "PBE0-D3(BJ)": -24.9, "r²SCAN-D4": -29.4, "LC-ωPBE-D3(BJ)": -18.8, "ωB97M-V in C-PCM": -22.8}, "energy_without_thermal_terms_by_ωB97M-V_kJ_per_mol": -90.6, "centre": "Si2", "centre's_charge": 1.74, "centre's_neighbours": [{"atoms": "Si2–N5", "group": "NH₂(Si), which leaves", "length_ang": 3.939, "bond_order": 0, "charge": -1.03, "hydrogen_bonds_accepted": 1}, {"atoms": "Si2–N1", "group": "NH₂", "length_ang": 1.746, "bond_order": 0.74, "charge": -1.04, "hydrogen_bonds_accepted": 1}, {"atoms": "Si2–N3", "group": "NH₂", "length_ang": 1.759, "bond_order": 0.71, "charge": -1.02, "hydrogen_bonds_accepted": 1}, {"atoms": "Si2–N4", "group": "NH₂", "length_ang": 1.731, "bond_order": 0.78, "charge": -1.06, "hydrogen_bonds_accepted": 0}, {"atoms": "Si2–O7", "group": "O", "length_ang": 1.6, "bond_order": 0.93, "charge": -1.07, "hydrogen_bonds_accepted": 2}], "imaginary_modes_counted_as_real_per_cm": ["18i"]}], "barrier": {"at_25_C_kJ_per_mol": {"ωB97M-V": 71.6, "PBE0-D3(BJ)": 71.4, "r²SCAN-D4": 69.3, "LC-ωPBE-D3(BJ)": 74.4, "ωB97M-V in C-PCM": 81.2}, "range_over_the_methods_kJ_per_mol": 11.9, "that_range_as_percent_of_ωB97M-V's_barrier": 17, "by_ωB97M-V_it_runs": "from the separate reactants to saddle 1", "its_parts_by_ωB97M-V_kJ_per_mol": {"energy_in_a_vacuum": -29.5, "the_continuum": 34.1, "zero_point_energy": 10.5, "thermal_enthalpy": -2.0, "minus_T_times_entropy": 58.5}, "the_same_rise_by_the_structures'_B3LYP-D4_kJ_per_mol": 75.1}, "rates": [{"celsius": 25, "barrier_by_ωB97M-V_kJ_per_mol": 71.6, "log10_of_the_rate_per_second_with_1_mol_per_L_of_etchant_with_its_parts_together": {"ωB97M-V": 0.3, "PBE0-D3(BJ)": 0.3, "r²SCAN-D4": 0.6, "LC-ωPBE-D3(BJ)": -0.2, "ωB97M-V in C-PCM": -1.4}}, {"celsius": 80, "barrier_by_ωB97M-V_kJ_per_mol": 82.8, "log10_of_the_rate_per_second_with_1_mol_per_L_of_etchant_with_its_parts_together": {"ωB97M-V": 0.6, "PBE0-D3(BJ)": 0.6, "r²SCAN-D4": 1.0, "LC-ωPBE-D3(BJ)": 0.2, "ωB97M-V in C-PCM": -0.8}}], "net_reaction": {"about": "That bond's reaction with the neutral reagent, between separate molecules in the continuum with no explicit water, each at 1 mol/L but for water, which is pure. Against eight measured equilibria, ωB97M-V's net reactions are 28 kJ/mol (109%) too favourable for the four in which HF replaces a borate's OH, and 6 (47%) off on average for the rest.", "smiles": "N[Si](N)(N)N[SiH3] + O >> N[SiH3] + N[Si](N)(N)O", "free_energy_at_25_C_kJ_per_mol": {"ωB97M-V": -40.0, "PBE0-D3(BJ)": -36.6, "r²SCAN-D4": -42.0, "LC-ωPBE-D3(BJ)": -35.9, "CCSD(T)": -38.2, "ωB97M-V in C-PCM": -43.5}, "energy_without_thermal_terms_by_ωB97M-V_kJ_per_mol": -24.2}, "other_saddles_or_held_points": {"about": "These are the structures' own B3LYP-D4 energies, with no thermal terms, above the reactants' complex. None is on the paths above.", "list": [{"between": ["an adduct", "a side reaction's product"], "is_a_saddle": true, "energy_kJ_per_mol": 20.9, "changing_bonds_ang": ["N–H 1.26", "Si–N 2.21", "O–H 1.26"]}, {"between": ["an adduct", "an adduct"], "is_a_saddle": true, "energy_kJ_per_mol": 26.8, "changing_bonds_ang": ["O–H 1.09", "O–H 1.38"]}, {"between": ["intermediate 2", "an adduct"], "is_a_saddle": true, "energy_kJ_per_mol": 33.7, "changing_bonds_ang": ["N–H 1.25", "O–H 1.27"]}, {"between": ["the reactants' complex", "a side reaction's product"], "is_a_saddle": true, "energy_kJ_per_mol": 51.7, "changing_bonds_ang": ["Si–O 2.52", "N–Si 3.10"]}, {"between": ["intermediate 1", "an adduct"], "is_a_saddle": true, "energy_kJ_per_mol": 52.7, "changing_bonds_ang": ["N–H 1.24", "O–H 1.30"]}, {"between": ["intermediate 4", "an adduct"], "is_a_saddle": true, "energy_kJ_per_mol": 71.6, "changing_bonds_ang": ["N–H 1.28", "O–H 1.23", "O–H 1.79"]}]}, "starts_in_the_search": 8320, "series": ["Si–NHSiH₃, with NH₂ or OH on the centre, in which what changes is the number of OH groups on the centre", "Si–NHSiH₃, with NH₂ or F on the centre, in which what changes is the number of F groups on the centre", "Si–NHSiH₃, with NH₂ or H on the centre, in which what changes is the number of H groups on the centre", "Si–NHSiH₃, with NH₂ or CH₃ on the centre, in which what changes is the number of CH₃ groups on the centre", "Si–NHSiH₃, with NH₂ or SiH₃ on the centre, in which what changes is the number of SiH₃ groups on the centre", "Si–NHSiH₃, with NH₂ or OSiH₃ on the centre, in which what changes is the number of OSiH₃ groups on the centre", "Si(NH₂)–NHSiH₃, with NH₂ or NHSiH₃ on the centre, in which what changes is the number of NHSiH₃ groups on the centre", "Si(NH₂)₃ bound to N, in which what changes is the group that leaves", "Si(NH₂)₃ bound to SiH₃ through a bridge, in which what changes is the bridge", "Si(NH₂)₃–NHSiH₃ with each etchant"], "structures_ang": {"the separate cluster": ["N -0.501 1.489 0.628", "Si 0.413 0.029 0.599", "N 2.025 0.571 0.354", "N 0.536 -1.035 1.945", "N -0.399 -0.903 -0.616", "Si -1.293 -0.331 -1.976", "H -0.137 2.301 1.121", "H -1.515 1.454 0.710", "H 2.795 -0.093 0.399", "H 2.219 1.297 -0.332", "H -0.263 -1.604 2.216", "H 1.068 -0.753 2.766", "H -0.229 -1.908 -0.598", "H -1.598 -1.494 -2.849", "H -0.539 0.672 -2.774", "H -2.581 0.309 -1.592"], "the reactants' complex": ["N -0.916 1.957 -0.777", "Si 0.720 2.115 -0.224", "N 1.466 3.135 -1.405", "N 1.117 2.811 1.296", "N 1.301 0.502 -0.096", "Si 2.677 -0.051 0.782", "O 1.279 -0.346 -3.840", "C -1.132 -0.363 2.457", "N -1.666 -1.662 1.932", "C -0.538 -2.636 1.770", "C -2.671 -2.217 2.894", "C -2.320 -1.434 0.603", "O 0.436 -1.802 -1.891", "O 3.140 1.362 -3.044", "O -0.893 1.169 -3.582", "H -1.505 1.279 -0.296", "H -1.445 2.821 -0.902", "H 2.129 3.846 -1.100", "H 0.908 3.486 -2.181", "H 1.076 3.819 1.427", "H 0.881 2.328 2.161", "H 0.895 -0.204 -0.723", "H 2.450 -0.075 2.253", "H 3.881 0.791 0.550", "H 2.977 -1.439 0.346", "H 1.386 -0.776 -4.700", "H -0.669 -0.547 3.433", "H -1.966 0.342 2.555", "H -0.390 0.016 1.745", "H -0.947 -3.584 1.400", "H 0.176 -2.224 1.048", "H -0.058 -2.779 2.745", "H -3.485 -1.491 3.004", "H -3.053 -3.163 2.493", "H -2.175 -2.383 3.858", "H -1.572 -1.028 -0.087", "H -3.143 -0.721 0.737", "H -2.700 -2.393 0.232", "H -0.527 -1.840 -1.982", "H 0.760 -1.272 -2.707", "H 2.464 0.696 -3.380", "H 2.615 1.960 -2.465", "H -0.076 0.598 -3.715", "H -0.889 1.397 -2.623"], "saddle 1": ["N 1.546 0.358 1.154", "Si 1.404 -1.251 0.505", "N 2.856 -1.349 -0.485", "N 1.719 -2.486 1.693", "N 0.072 -1.540 -0.564", "Si 0.113 -1.951 -2.233", "O -2.784 -1.770 0.959", "C -0.492 2.006 -1.478", "N -1.907 2.145 -1.002", "C -2.748 1.067 -1.617", "C -1.945 2.017 0.492", "C -2.441 3.486 -1.404", "O -0.731 -1.002 2.176", "O 5.025 -0.906 1.303", "O 3.025 -0.589 3.399", "H 2.000 1.034 0.539", "H 0.670 0.744 1.500", "H 2.968 -0.633 -1.204", "H 3.061 -2.254 -0.911", "H 0.898 -2.898 2.131", "H 2.341 -3.232 1.382", "H -0.853 -1.548 -0.132", "H 0.740 -0.893 -3.072", "H 0.867 -3.205 -2.514", "H -1.286 -2.140 -2.694", "H -2.787 -2.737 0.970", "H -0.483 2.100 -2.570", "H -0.120 1.022 -1.173", "H 0.109 2.800 -1.020", "H -2.353 0.096 -1.302", "H -2.697 1.167 -2.707", "H -3.780 1.189 -1.267", "H -2.984 2.127 0.823", "H -1.320 2.807 0.923", "H -1.557 1.031 0.769", "H -1.815 4.261 -0.947", "H -2.404 3.561 -2.498", "H -3.475 3.570 -1.049", "H -0.594 -1.460 3.016", "H -1.933 -1.486 1.525", "H 4.303 -1.066 0.638", "H 4.524 -0.768 2.132", "H 2.661 -1.443 3.058", "H 2.586 0.017 2.751"], "intermediate 1": ["N -2.765 -1.257 -0.233", "Si -2.104 0.010 0.844", "N -2.769 0.335 2.464", "N -0.811 -1.121 1.582", "N -0.836 1.067 0.217", "Si -1.063 2.555 -0.594", "O -3.349 1.177 0.191", "C 2.844 0.661 -1.497", "N 2.600 -0.808 -1.328", "C 1.227 -1.146 -1.829", "C 2.709 -1.166 0.124", "C 3.621 -1.579 -2.109", "O -2.044 -0.647 -2.846", "O -1.274 2.406 3.486", "O 0.730 0.312 3.300", "H -2.498 -2.217 -0.022", "H -3.771 -1.231 -0.398", "H -2.599 -0.372 3.177", "H -3.750 0.605 2.495", "H -0.193 -1.519 0.873", "H -1.219 -1.924 2.065", "H 0.124 0.840 0.463", "H -1.733 3.636 0.179", "H -1.786 2.438 -1.894", "H 0.297 3.079 -0.930", "H -3.550 1.038 -0.743", "H 3.852 0.891 -1.131", "H 2.758 0.907 -2.562", "H 2.092 1.208 -0.918", "H 0.494 -0.566 -1.258", "H 1.060 -2.220 -1.689", "H 1.173 -0.885 -2.892", "H 2.510 -2.238 0.234", "H 1.971 -0.582 0.684", "H 3.724 -0.928 0.466", "H 3.529 -1.303 -3.167", "H 3.425 -2.649 -1.976", "H 4.617 -1.321 -1.731", "H -2.259 -0.874 -1.891", "H -1.852 0.303 -2.829", "H -1.870 1.678 3.115", "H -1.596 2.559 4.386", "H 0.169 1.098 3.457", "H 0.166 -0.250 2.661"], "saddle 2": ["N -1.348 2.417 2.646", "Si -1.520 1.504 0.969", "N -0.629 0.121 1.632", "N -3.267 1.623 1.026", "N -0.585 2.784 0.189", "Si 0.111 2.766 -1.376", "O -1.607 0.607 -0.618", "C 2.016 -1.230 -0.734", "N 1.440 -2.351 -1.547", "C 2.551 -3.164 -2.138", "C 0.596 -3.222 -0.665", "C 0.594 -1.784 -2.647", "O 1.006 3.083 3.275", "O -2.848 -1.773 -0.504", "O 2.051 0.986 1.883", "H -1.756 1.877 3.414", "H -1.875 3.294 2.635", "H -0.744 -0.764 1.144", "H -0.723 -0.048 2.632", "H -3.859 1.054 0.428", "H -3.761 1.921 1.861", "H -0.278 3.556 0.778", "H -0.885 2.715 -2.485", "H 0.866 4.042 -1.544", "H 1.079 1.665 -1.632", "H -2.163 1.058 -1.268", "H 2.630 -1.660 0.066", "H 2.626 -0.601 -1.392", "H 1.190 -0.650 -0.310", "H 2.112 -3.977 -2.729", "H 3.157 -3.571 -1.319", "H 3.159 -2.512 -2.775", "H 0.184 -4.036 -1.273", "H -0.212 -2.613 -0.245", "H 1.230 -3.624 0.134", "H -0.205 -1.183 -2.197", "H 1.228 -1.157 -3.285", "H 0.171 -2.614 -3.225", "H -0.105 2.753 3.002", "H 1.076 3.024 4.239", "H -2.380 -0.891 -0.522", "H -3.280 -1.800 0.361", "H 1.155 0.599 1.687", "H 1.803 1.775 2.431"], "intermediate 2": ["N -3.304 -1.472 1.279", "Si -2.394 -0.087 0.667", "N -2.943 0.814 -0.716", "N -1.523 -1.391 -0.642", "N -0.793 0.165 1.347", "Si -0.366 1.387 2.471", "O -3.150 1.067 1.764", "C 2.687 1.651 -0.477", "N 1.946 1.186 -1.694", "C 1.930 -0.313 -1.723", "C 2.629 1.703 -2.924", "C 0.538 1.701 -1.647", "O 2.324 -1.741 1.762", "O 0.307 -3.018 0.762", "O -1.420 -3.034 2.776", "H -3.506 -2.244 0.646", "H -4.156 -1.249 1.791", "H -3.325 1.745 -0.573", "H -2.500 0.742 -1.627", "H -0.942 -0.897 -1.323", "H -2.208 -1.921 -1.186", "H -0.032 -0.451 1.072", "H -0.615 2.772 1.984", "H 1.100 1.274 2.715", "H -1.030 1.273 3.800", "H -3.274 0.742 2.665", "H 2.686 2.747 -0.466", "H 2.178 1.261 0.411", "H 3.714 1.269 -0.527", "H 2.965 -0.672 -1.753", "H 1.385 -0.638 -2.617", "H 1.427 -0.674 -0.819", "H 3.655 1.315 -2.942", "H 2.634 2.798 -2.884", "H 2.073 1.355 -3.802", "H 0.570 2.797 -1.636", "H 0.058 1.321 -0.739", "H 0.008 1.343 -2.537", "H 2.310 -0.868 1.345", "H 1.537 -2.247 1.343", "H -0.891 -2.079 -0.164", "H 0.566 -3.881 0.409", "H -0.735 -3.089 2.040", "H -2.120 -2.464 2.370"], "saddle 3": ["N 0.855 0.474 -2.139", "Si 0.298 -1.404 -1.613", "N 0.111 -1.750 -3.302", "N 1.793 -1.568 -0.755", "N -0.280 -3.170 -1.100", "Si -2.017 -3.492 -1.231", "O -1.003 -0.745 -0.796", "C 0.957 3.446 2.836", "N 0.390 2.575 1.756", "C 0.401 3.321 0.456", "C 1.220 1.332 1.629", "C -1.020 2.199 2.101", "O -1.022 -1.406 1.911", "O -1.796 1.437 -1.796", "O 0.228 -3.711 1.336", "H 1.346 0.956 -1.383", "H 1.180 -3.633 1.494", "H -0.540 -2.275 1.793", "H 0.423 -1.133 -4.045", "H 2.585 -0.953 -0.916", "H 2.094 -2.462 -0.379", "H 0.248 -3.874 -1.627", "H -2.642 -2.805 -2.382", "H -2.188 -4.957 -1.422", "H -2.695 -3.103 0.022", "H -0.020 1.013 -2.301", "H 0.340 4.349 2.915", "H 0.939 2.887 3.779", "H 1.986 3.708 2.566", "H -0.197 4.233 0.576", "H -0.037 2.681 -0.317", "H 1.438 3.573 0.207", "H 1.226 0.819 2.597", "H 0.772 0.689 0.867", "H 2.238 1.621 1.341", "H -1.012 1.647 3.048", "H -1.610 3.118 2.198", "H -1.418 1.571 1.296", "H -0.084 -2.681 -3.655", "H -1.067 -1.068 0.988", "H -2.494 1.253 -2.441", "H 1.450 0.540 -2.967", "H -1.381 0.153 -1.182", "H 0.006 -3.404 0.036"], "intermediate 3": ["N 0.853 0.501 -2.135", "Si 0.313 -1.363 -1.630", "N 0.177 -1.734 -3.315", "N 1.789 -1.565 -0.754", "N -0.263 -3.180 -1.149", "Si -2.011 -3.506 -1.312", "O -1.025 -0.754 -0.847", "C 1.081 3.457 2.752", "N 0.403 2.564 1.758", "C 0.297 3.272 0.441", "C 1.201 1.307 1.588", "C -0.971 2.219 2.249", "O -1.057 -1.452 1.869", "O -1.821 1.406 -1.841", "O 0.200 -3.731 1.427", "H 1.318 0.994 -1.369", "H 1.134 -3.685 1.677", "H -0.558 -2.324 1.763", "H 0.506 -1.117 -4.051", "H 2.423 -0.795 -0.564", "H 1.906 -2.310 -0.074", "H 0.281 -3.867 -1.682", "H -2.580 -2.813 -2.485", "H -2.169 -4.970 -1.505", "H -2.698 -3.109 -0.070", "H -0.026 1.027 -2.318", "H 0.485 4.370 2.864", "H 1.150 2.925 3.709", "H 2.083 3.698 2.376", "H -0.276 4.195 0.588", "H -0.218 2.615 -0.268", "H 1.309 3.502 0.087", "H 1.287 0.814 2.564", "H 0.677 0.655 0.883", "H 2.192 1.572 1.203", "H -0.876 1.695 3.207", "H -1.539 3.148 2.374", "H -1.453 1.572 1.507", "H 0.033 -2.675 -3.667", "H -1.096 -1.111 0.947", "H -2.502 1.214 -2.501", "H 1.467 0.578 -2.950", "H -1.416 0.150 -1.239", "H -0.011 -3.388 -0.106"], "saddle 4": ["N 3.606 -0.599 0.464", "Si 1.802 -1.107 -0.284", "N 2.118 -0.068 -1.643", "N 2.299 -2.760 -0.279", "N 0.058 -1.642 -1.055", "Si -0.089 -2.074 -2.777", "O 1.058 -0.448 1.038", "C -1.468 2.710 1.571", "N -1.973 2.166 0.268", "C -0.834 2.062 -0.702", "C -2.569 0.808 0.492", "C -3.020 3.085 -0.286", "O -0.708 -2.052 2.392", "O 2.281 1.467 1.989", "O -1.043 -3.657 0.323", "H 4.362 -0.507 -0.219", "H -0.440 -4.412 0.384", "H -0.063 -1.425 1.985", "H 2.913 0.566 -1.638", "H 3.171 -3.078 0.130", "H 1.650 -3.530 -0.405", "H -0.345 -2.474 -0.473", "H -0.066 -0.842 -3.594", "H 1.022 -2.975 -3.146", "H -1.383 -2.767 -2.984", "H 3.930 -1.258 1.177", "H -1.043 3.705 1.390", "H -2.309 2.775 2.271", "H -0.698 2.032 1.956", "H -0.422 3.065 -0.864", "H -1.214 1.646 -1.642", "H -0.075 1.400 -0.272", "H -1.797 0.153 0.912", "H -3.407 0.908 1.191", "H -2.917 0.419 -0.472", "H -3.378 2.671 -1.236", "H -3.842 3.152 0.436", "H -2.568 4.071 -0.445", "H 1.352 0.357 -2.158", "H -0.861 -2.716 1.646", "H 2.440 1.342 2.935", "H 3.480 0.307 0.954", "H 1.573 0.395 1.513", "H -0.584 -0.870 -0.848"], "intermediate 4": ["N 0.362 2.449 -2.901", "Si 0.164 0.574 -2.065", "N -0.500 0.059 -3.592", "N 1.903 0.567 -1.865", "N 0.101 -1.344 -1.445", "Si 1.270 -2.539 -2.047", "O -0.782 1.126 -0.882", "C -0.634 -1.259 2.376", "N 0.230 -0.153 2.903", "C -0.627 1.034 3.227", "C 0.933 -0.617 4.143", "C 1.243 0.233 1.866", "O -3.062 -0.195 -0.502", "O -0.232 3.345 0.310", "O -2.371 -2.286 -2.008", "H 0.961 2.494 -3.731", "H -2.488 -3.151 -1.591", "H -2.217 0.332 -0.619", "H -0.863 0.741 -4.251", "H 2.423 1.438 -1.940", "H 2.310 0.011 -1.118", "H 0.152 -1.303 -0.424", "H 0.747 -3.903 -1.777", "H 1.454 -2.368 -3.501", "H 2.553 -2.373 -1.328", "H 0.743 3.109 -2.217", "H -1.160 -0.898 1.485", "H 0.008 -2.111 2.123", "H -1.353 -1.540 3.154", "H -1.134 1.356 2.310", "H 0.018 1.835 3.607", "H -1.359 0.738 3.987", "H 0.178 -0.894 4.889", "H 1.553 -1.484 3.887", "H 1.558 0.203 4.517", "H 1.868 1.037 2.274", "H 1.856 -0.647 1.635", "H 0.711 0.575 0.971", "H -1.069 -0.783 -3.625", "H -2.875 -1.025 -1.036", "H -0.675 4.039 -0.197", "H -0.553 2.818 -3.172", "H -0.454 2.475 -0.181", "H -0.893 -1.719 -1.648"], "saddle 5": ["N 1.963 2.399 -2.526", "Si 1.370 0.742 -1.752", "N 1.342 -0.119 -3.249", "N 2.795 0.528 -0.796", "N 0.894 -1.754 -0.840", "Si 2.022 -3.034 -1.149", "O 0.012 1.189 -1.064", "C 0.085 0.376 2.259", "N -1.346 0.010 2.520", "C -1.704 -1.218 1.736", "C -1.535 -0.259 3.982", "C -2.236 1.141 2.101", "O -2.301 0.137 -1.947", "O 0.000 3.465 0.231", "O -1.708 -2.422 -1.920", "H 2.851 2.324 -3.035", "H -1.631 -2.782 -2.815", "H -2.094 -0.856 -1.970", "H 1.092 0.417 -4.080", "H 3.191 1.368 -0.374", "H 2.817 -0.223 -0.112", "H 0.789 -1.505 0.144", "H 1.679 -4.337 -0.508", "H 2.081 -3.258 -2.614", "H 3.363 -2.639 -0.651", "H 2.090 3.123 -1.810", "H 0.324 1.271 2.845", "H 0.719 -0.464 2.570", "H 0.205 0.575 1.188", "H -1.593 -0.995 0.670", "H -2.743 -1.485 1.963", "H -1.027 -2.028 2.030", "H -0.880 -1.089 4.271", "H -1.271 0.647 4.539", "H -2.585 -0.523 4.156", "H -1.962 2.032 2.678", "H -2.089 1.321 1.030", "H -3.276 0.858 2.303", "H 0.862 -1.013 -3.276", "H -1.448 0.548 -1.640", "H -0.330 4.119 -0.402", "H 1.272 2.773 -3.185", "H -0.003 2.590 -0.276", "H -0.057 -1.948 -1.225"], "the products' complex": ["N -0.596 0.230 -2.725", "Si -1.487 0.347 -1.229", "N -2.287 -1.120 -0.679", "N -2.838 1.340 -1.661", "N 0.875 2.927 -3.041", "Si 0.068 4.377 -2.558", "O -0.475 0.816 -0.082", "C 0.014 -2.186 2.125", "N 1.438 -2.110 1.663", "C 2.205 -3.271 2.218", "C 1.481 -2.149 0.164", "C 2.051 -0.829 2.147", "O 1.959 1.647 -0.658", "O -3.468 -0.364 1.780", "O -1.241 1.288 2.330", "H 0.305 -0.245 -2.681", "H 1.783 2.153 -1.482", "H -0.920 1.097 1.375", "H -1.666 -1.858 -0.348", "H -3.591 1.459 -0.987", "H -2.670 2.218 -2.146", "H 1.468 2.978 -3.870", "H -1.003 4.852 -3.481", "H -0.561 4.137 -1.236", "H 1.075 5.463 -2.447", "H 0.311 2.061 -3.071", "H -0.531 -1.331 1.711", "H -0.419 -3.126 1.764", "H 0.002 -2.154 3.220", "H 3.244 -3.199 1.874", "H 1.745 -4.198 1.853", "H 2.160 -3.227 3.312", "H 1.022 -3.087 -0.171", "H 0.922 -1.288 -0.217", "H 2.529 -2.099 -0.154", "H 3.089 -0.786 1.796", "H 2.017 -0.821 3.243", "H 1.475 0.008 1.740", "H -2.951 -1.538 -1.332", "H 1.042 1.308 -0.418", "H -2.748 0.224 2.101", "H -1.102 -0.108 -3.543", "H -3.123 -0.670 0.898", "H -0.605 0.836 2.903"]}, "run_times": ["search by a learned potential (OrbMol-v2) plus a model of solvation (44 atoms): 1,194 s on 32 vCPUs (Intel Xeon).", "convergence of saddles, with the descents to their ends, by B3LYP-D4 in C-PCM water, in PySCF, 10 runs (44 atoms): 938 to 4,049 s each on 16 vCPUs (AMD EPYC, Intel Xeon).", "relaxation of the lowest candidates by B3LYP-D4 in C-PCM water, in PySCF, 7 runs (44 atoms): 720 to 1,594 s each on 16 vCPUs (AMD EPYC, Intel Xeon).", "vibrations by B3LYP-D4 in C-PCM water, in PySCF, 22 runs (44 atoms): 848 to 1,515 s each on 32 vCPUs (AMD EPYC, Intel Xeon).", "def2-TZVPD single points in PySCF, in four functionals in SMD water, and in ωB97M-V also in C-PCM and a vacuum, 13 runs (44 atoms): 1,541 to 2,385 s each on 8 vCPUs (AMD EPYC, Intel Xeon).", "search by a learned potential (OrbMol-v2) plus a model of solvation, 3 runs (12 to 28 atoms): 99 to 2,044 s each on 16 vCPUs (AMD EPYC).", "relaxation of the lowest candidates by B3LYP-D4 in C-PCM water, in PySCF, 4 runs (3 to 16 atoms): 17 to 183 s each on 4 vCPUs (AMD EPYC, Intel Xeon).", "vibrations by B3LYP-D4 in C-PCM water, in PySCF, 2 runs (16 to 28 atoms): 174 to 659 s each on 16 vCPUs (AMD EPYC, Intel Xeon).", "relaxation of the lowest candidates by B3LYP-D4 in C-PCM water, in PySCF (28 atoms): 419 s on 8 vCPUs (AMD EPYC).", "search by a learned potential (OrbMol-v2) plus a model of solvation, 2 runs (3 to 7 atoms): 10 to 22 s each on 4 vCPUs (AMD EPYC).", "vibrations by B3LYP-D4 in C-PCM water, in PySCF, 3 runs (3 to 12 atoms): 7 to 191 s each on 4 vCPUs (AMD EPYC).", "def2-TZVPD single points in PySCF, in four functionals in SMD water, and in ωB97M-V also in C-PCM and a vacuum, 5 runs (3 to 28 atoms): 18 to 758 s each on 4 vCPUs (AMD EPYC)."]}